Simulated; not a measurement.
{"property": "cleavage", "host": "Os", "host_structure": "hcp", "plane": "(1 1 -2 0)", "series": ["The cleavage of hcp Os", "The cleavage of hcp crystals on (1 1 -2 0)"], "definition": "The work of separation is the energy to part the crystal at a cut, per unit area, and so is the sum of the two new faces' energies. The rigid one moves the two sides apart with no atom relaxed, and the traction is its slope with the opening. The cut is the one with the lowest relaxed work that was found in the plane's own cell, and the lowest work also counts any wider cell that was searched. Griffith's toughness is the stress intensity at which a sharp mode-I crack on this plane releases the lowest work, by anisotropic elasticity in plane strain. It is given as a range over the directions of the crack's front. It leaves out lattice trapping and plastic flow, so a ductile metal's real toughness is far higher. The z axis is the plane's normal, so a slab's upper face is (1 1 -2 0).", "method": "r²SCAN in VASP 6.6.1 (a patched build), on 24 atoms that are 16.4 Å thick, in a cell of 4.32 × 4.74 Å, with about 12.5 Å of vacuum once they're apart. The learned potential PET-MAD ranked 2 cuts of the plane's own cell, and searched the lowest for other forms, in 66 relaxations from shakes and bursts of heat. It searched 3 doubled cells likewise, for reconstructions and stepped cuts, in 257 more. r²SCAN then relaxed the starts that are listed, and every value and structure here is DFT's. No atom was added or removed, and a reconstruction of a longer period would be missed. Proposed forms in which a layer peels off, or a whole dense plane of a clean face slides onto other sites, were left out, since in a metastable crystal they begin another phase. The slab's middle, with 8 of its atoms, was held as in the crystal. The rest was relaxed on 64 k-points, and the energy is on 144 k-points, with Methfessel–Paxton smearing of 0.16 eV and, where its faces differ, a dipole correction. A relaxation had that only if the slab has a gap and its two vacuum levels differ by over 1 eV. The closed cell has the same points in the plane, and its cut was opened by lengthening its third vector, with fewer points along that as it opens, which can move the curve's tail by up to 3% of the work. All values are from plane waves to 600 eV and the PAW dataset Os_sv_GW. Stresses were corrected for the basis's Pulay stress. Moments, parallel on each face, were tried on any d elements among the atoms that lose bonds. A magnetic state is given if it's over 4 meV lower, so where moments are just setting in, a traction can be too high by a few per cent of the peak. PBEsol, RPBE and r²SCAN+rVV10 repeated the key energies, and the traction at r²SCAN's peak, as single points on its structures, strained to their own lattices, but for r²SCAN+rVV10, which is on r²SCAN's. The other functionals had the starting moments of r²SCAN's magnetic states, and tried no others. Bader's charges are from critic2. Neighbours are listed out to 3.26 Å, or to 1.22 times the nearest one's distance if that is more, and gaps are those on the k-mesh. There is no spin–orbit coupling, zero-point motion or temperature.", "known_errors": "The main method missed its check against published measurements, most of them taken from abstracts or at second hand: Griffith's toughness was off by 64% (1.3 MPa√m) at the median of 12 measured planes of metallic crystals, and too low in 9, as plastic flow adds to the real one, and the order was right in 60% of the pairs whose measurements differ by over 30%. The plane of lowest toughness was one that is seen to cleave most readily in 36 of 47 crystals. In a sample of planes, a finer k-mesh or a thicker slab moved the work by under 1%, but by 3% where a face reconstructs deeply. Single points in a second code, our DFT code, on the same structures gave most works within 2%, and all within about 4%. With dispersion a slab still attracts its images: twice the vacuum raised such functionals' works by up to 0.013 J/m², which is 3% of a layered crystal's. A harder search of the wider cells was then added wherever a wider form competes, except in metallic elements, but such a plane may have a still lower one. The traction is that of the cut of the lowest rigid work, and on the learned potential another cut's peak is over 10% lower in 4% of planes.", "doubts": ["Some of these results are doubtful; see the notes after them."], "rigid_work_of_separation_J_per_m2": {"r2SCAN": 9.22, "PBEsol": 9.58, "RPBE": 8.09, "r2SCAN+rVV10": 10.13}, "relaxed_work_of_separation_J_per_m2": {"r2SCAN": 8.82, "PBEsol": 9.26, "RPBE": 7.78, "r2SCAN+rVV10": 9.72}, "relaxed_work_of_separation_in_a_wider_cell_J_per_m2": {"r2SCAN": 8.6, "PBEsol": 9.05, "RPBE": 7.56, "r2SCAN+rVV10": 9.53}, "agreement_on_the_lowest_work": "The methods span 1.97 J/m², or 23% of their mean size.", "peak_traction_GPa": {"r2SCAN": 56.4, "PBEsol": 58.0, "RPBE": 50.4, "r2SCAN+rVV10": 58.8}, "agreement_on_the_traction": "The methods span 8.4 GPa, or 15% of their mean size.", "opening_at_the_peak_r2SCAN_ang": 0.6, "Griffith_toughness_r2SCAN_MPa_sqrt_m": [2.49, 2.5], "stiffness_along_the_normal_r2SCAN_GPa": 790, "cut": {"bonds_broken_in_the_cell": "4 Os–Os of 2.68 Å, 8 Os–Os of 2.74 Å", "outermost_atoms": "2 Os on both faces", "gap_between_its_atomic_planes_ang": 1.37, "bonds_broken_per_nm2": 58.6, "rigid_work_per_broken_bond_r2SCAN_eV": 0.98}, "perfect_crystal_r2SCAN": {"space_group": "P6_3/mmc (194)", "conventional_cell_to_which_the_indices_refer": {"a_ang": 2.738, "c_ang": 4.316, "gamma": 120.0}, "atoms": [{"element": "Os", "neighbours_ang": "6 Os at 2.675, 6 Os at 2.738", "bader_charge_e": 0.0}]}, "rigid_opening_r2SCAN": {"columns": ["opening_ang", "energy_J_per_m2", "traction_GPa", "largest_moment_muB"], "rows": ["0 | 0.0 | 0.25 | –", "0.15 | 0.253 | 30.6 | –", "0.3 | 0.847 | 46.9 | –", "0.45 | 1.613 | 54.3 | –", "0.6 | 2.449 | 56.4 | –", "0.8 | 3.563 | 54.4 | –", "1.05 | 4.854 | 48.5 | –", "1.4 | 6.355 | 37.0 | –", "1.9 | 7.746 | 19.3 | 0.65", "2.6 | 8.652 | 7.94 | 0.74", "3.6 | 9.083 | 2.04 | 0.65", "apart | 9.221 | – | 0.62"]}, "starts_on_the_coarser_mesh_r2SCAN": [{"start": "the rigid cut", "work_J_per_m2": 8.91}, {"start": "the rigid cut", "cut": {"bonds_broken_in_the_cell": "6 Os–Os of 2.68 Å, 8 Os–Os of 2.74 Å", "outermost_atoms": "1 Os on both faces", "shape": "it shares one atomic plane's atoms between the sides"}, "work_J_per_m2": 8.83}, {"start": "a trial of moments", "work_J_per_m2": 8.82, "ended": "as the one given"}, {"start": "a shake of the best", "work_J_per_m2": 8.82}, {"start": "the potential's lowest", "cells": 2, "cut": "another, which is stepped", "work_J_per_m2": 8.7}, {"start": "a trial of moments", "cells": 2, "cut": "another, which is stepped", "work_J_per_m2": 8.6, "ended": "as the one given"}], "relaxed_slab_r2SCAN": {"work_function_eV": 4.82, "moment_muB_per_cell": 3.04, "outermost_atoms_of_either_face": [{"element": "Os", "depth_ang": 0.0, "moved_outwards_ang": -0.12, "moved_sideways_ang": 0.09, "neighbours_ang": "2 Os at 2.572, 1 Os at 2.618, 3 Os at 2.664, 1 Os at 2.692", "bader_charge_e": -0.06, "moment_muB": 0.65}, {"element": "Os", "depth_ang": 1.24, "moved_outwards_ang": 0.01, "moved_sideways_ang": 0.07, "neighbours_ang": "2 Os at 2.592, 3 Os at 2.664, 1 Os at 2.677, 3 Os at 2.698, 1 Os at 2.754, 1 Os at 2.806", "bader_charge_e": 0.0, "moment_muB": 0.04}], "structure": {"cell_ang": [[4.316, 0.0, 0.0], [0.0, 4.743, 0.0], [0.0, 0.0, 27.6]], "atoms_ang": ["Os -1.079 3.071 6.366", "Os -3.237 1.671 6.366", "Os -1.079 5.460 7.608", "Os -3.237 4.025 7.608", "Os -1.079 7.906 8.983", "Os -3.237 6.321 8.983", "Os -1.079 10.271 10.361", "Os -3.237 8.699 10.361", "Os -1.079 12.647 11.726", "Os -3.237 11.066 11.726", "Os -1.079 15.018 13.095", "Os -3.237 13.437 13.095", "Os -1.079 17.389 14.464", "Os -3.237 15.809 14.464", "Os -1.079 19.761 15.833", "Os -3.237 18.180 15.833", "Os -1.079 22.128 17.199", "Os -3.237 20.555 17.199", "Os -1.079 24.505 18.577", "Os -3.237 22.920 18.577", "Os -1.079 26.802 19.952", "Os -3.237 25.367 19.952", "Os -1.079 29.155 21.193", "Os -3.237 27.755 21.193"]}}, "slab_in_the_wider_cell_r2SCAN": {"cell": "4.32 × 9.49 Å", "sort": "a stepped cut, which shares the atoms otherwise between the sides", "work_function_eV": 4.84, "moment_muB_per_cell": 5.13, "outermost_atoms_of_either_face": [{"element": "Os", "depth_ang": 0.0, "neighbours_ang": "1 Os at 2.576, 3 Os at 2.629, 2 Os at 2.638, 1 Os at 2.667", "bader_charge_e": -0.11, "moment_muB": 0.74}, {"element": "Os", "depth_ang": 1.23, "neighbours_ang": "2 Os at 2.603, 2 Os at 2.626, 3 Os at 2.670, 2 Os at 2.721, 1 Os at 2.746", "bader_charge_e": 0.01, "moment_muB": -0.01}, {"element": "Os", "depth_ang": 1.28, "neighbours_ang": "2 Os at 2.603, 1 Os at 2.619, 1 Os at 2.634, 1 Os at 2.657, 2 Os at 2.669, 1 Os at 2.749", "bader_charge_e": -0.02, "moment_muB": 0.44}], "structure": {"cell_ang": [[4.316, 0.0, 0.0], [0.0, 9.485, 0.0], [0.0, 0.0, 28.9]], "atoms_ang": ["Os -1.079 3.130 6.413", "Os -3.237 1.613 6.413", "Os -1.079 10.249 7.645", "Os -3.237 8.794 7.690", "Os -1.079 5.433 7.690", "Os -3.237 3.978 7.645", "Os -1.079 12.643 8.989", "Os -3.237 11.069 8.989", "Os -1.079 7.871 8.961", "Os -3.237 6.356 8.961", "Os -1.079 15.018 10.345", "Os -3.237 13.444 10.369", "Os -1.079 10.269 10.369", "Os -3.237 8.695 10.345", "Os -1.079 17.392 11.708", "Os -3.237 15.805 11.708", "Os -1.079 12.649 11.743", "Os -3.237 11.064 11.743", "Os -1.079 19.760 13.095", "Os -3.237 18.180 13.095", "Os -1.079 15.018 13.095", "Os -3.237 13.437 13.095", "Os -1.079 22.132 14.464", "Os -3.237 20.551 14.464", "Os -1.079 17.389 14.464", "Os -3.237 15.808 14.464", "Os -1.079 24.503 15.833", "Os -3.237 22.922 15.833", "Os -1.079 19.760 15.833", "Os -3.237 18.180 15.833", "Os -1.079 26.876 17.185", "Os -3.237 25.291 17.185", "Os -1.079 22.135 17.220", "Os -3.237 20.548 17.220", "Os -1.079 29.246 18.583", "Os -3.237 27.671 18.559", "Os -1.079 24.496 18.559", "Os -3.237 22.922 18.583", "Os -1.079 31.584 19.967", "Os -3.237 30.069 19.967", "Os -1.079 26.871 19.939", "Os -3.237 25.297 19.939", "Os -1.079 33.962 21.283", "Os -3.237 32.507 21.237", "Os -1.079 29.146 21.237", "Os -3.237 27.691 21.283", "Os -1.079 36.327 22.515", "Os -3.237 34.811 22.515"]}}, "notes_on_the_results": {"doubts": ["From either of two starts, a single point for PBEsol's value kept under half the moments of the state that it repeats, so it may be another magnetic state's.", "From either of two starts, a single point for RPBE's value kept under half the moments of the state that it repeats, so it may be another magnetic state's.", "r²SCAN gave the host's atoms at the faces moments of up to 0.74 μB, though the crystal isn't a magnet. It tends to overstate metals' magnetism."]}, "run_times": ["r²SCAN relaxation of the crystal, in VASP (2 atoms): 495 s on 16 vCPUs (AMD EPYC).", "a search of cuts and their faces on the learned potential PET-MAD (24 atoms): 226 s on 16 vCPUs (AMD EPYC).", "r²SCAN relaxation of a slab, in VASP, 7 runs (24 to 48 atoms): 1,989 to 23,585 s each on 32 vCPUs (AMD EPYC, Intel Xeon).", "r²SCAN trial of moments, in VASP (24 atoms): 6,554 s on 32 vCPUs (AMD EPYC).", "r²SCAN relaxation of a slab, from a shake, in VASP (24 atoms): 4,749 s on 32 vCPUs (Intel Xeon).", "r²SCAN single point of a slab, in VASP, 6 runs (24 to 48 atoms): 475 to 26,711 s each on 32 vCPUs (AMD EPYC, Intel Xeon).", "r²SCAN single point of the closed cell, in VASP (24 atoms): 754 s on 32 vCPUs (AMD EPYC).", "r²SCAN single point of a partly opened cut, in VASP, 10 runs (24 atoms): 1,178 to 26,194 s each on 32 vCPUs (AMD EPYC, Intel Xeon).", "PBEsol relaxation of the crystal, in VASP (2 atoms): 101 s on 16 vCPUs (AMD EPYC).", "PBEsol single point of the closed cell, in VASP (24 atoms): 331 s on 32 vCPUs (Intel Xeon).", "PBEsol single point of a slab, in VASP, 8 runs (24 to 48 atoms): 1,259 to 13,889 s each on 32 vCPUs (AMD EPYC, Intel Xeon).", "PBEsol single point of a partly opened cut, in VASP (24 atoms): 567 s on 32 vCPUs (Intel Xeon).", "RPBE relaxation of the crystal, in VASP (2 atoms): 75 s on 16 vCPUs (AMD EPYC).", "RPBE single point of the closed cell, in VASP (24 atoms): 503 s on 32 vCPUs (AMD EPYC).", "RPBE single point of a slab, in VASP, 8 runs (24 to 48 atoms): 1,481 to 12,863 s each on 32 vCPUs (AMD EPYC, Intel Xeon).", "RPBE single point of a partly opened cut, in VASP (24 atoms): 706 s on 32 vCPUs (AMD EPYC).", "r²SCAN+rVV10 single point of the closed cell, in VASP (24 atoms): 600 s on 32 vCPUs (AMD EPYC).", "r²SCAN+rVV10 single point of a slab, in VASP, 4 runs (24 to 48 atoms): 2,745 to 23,466 s each on 32 vCPUs (AMD EPYC, Intel Xeon).", "r²SCAN+rVV10 single point of a partly opened cut, in VASP (24 atoms): 1,832 s on 32 vCPUs (AMD EPYC).", "a search of faces in a wider cell on the learned potential PET-MAD, 3 runs (48 atoms): 290 to 317 s each on 16 vCPUs (Intel Xeon).", "r²SCAN phonons and stiffness of the unstrained crystal, in VASP (36 atoms): 4,980 s on 32 vCPUs (Intel Xeon)."]}